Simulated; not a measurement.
{"formula": "NiRuGe", "space_group": "Cm", "property": "Bader charges", "method": {"name": "r²SCAN, with Bader's analysis of the density", "program": "our DFT code", "known_error": "In our tests on over 100 crystals, our DFT code's and VASP's mean charges of an element differed by 0.01 e in the median, and by about 0.3 e at most, in perchlorates, where our DFT code's match a calculation with all the electrons."}, "notes": ["Sites are numbered by element in the order of the structure's list, and are given only where an element's atoms differ by 0.05 e or more.", "A Bader charge is not an oxidation state: in a salt it's usually smaller, and in an alloy it also counts how the atoms share the space.", "Our own script averages the atoms' charges, and gives any maximum of the density on a bond between two like atoms of a non-metal or metalloid to those atoms.", "Electrons between the atoms, as in an electride, count as an atom's unless the density has a maximum there."], "structure": {"cell": {"a": 7.813, "b": 3.848, "c": 5.159, "beta": 99.07}, "sites": [["Ni", "2a", 0, 0, 0], ["Ni", "2a", 0.3192, 0, 0.1571], ["Ru", "2a", 0.3625, 0, 0.6746], ["Ru", "2a", 0.6434, 0, 0.3679], ["Ge", "2a", 0.6801, 0, 0.8831], ["Ge", "2a", 0.9717, 0, 0.4552]], "relaxed_in": "r²SCAN", "starting_structure": "a calculated one from the Alexandria database"}, "values": {"mean_charges_e": {"Ni": -0.01, "Ru": -0.27, "Ge": 0.28}, "charges_of_unlike_sites_e": {"Ni1": -0.04, "Ni2": 0.03, "Ge1": 0.23, "Ge2": 0.33}, "mean_basin_volumes_Å3": {"Ni": 10.8, "Ru": 15.0, "Ge": 12.5}}, "ground_state": {"method": "r²SCAN", "program": "our DFT code", "energy_above_hull_meV_per_atom": 88, "magnetic_order": "none"}, "run_times": {"this_property": ["Our DFT code, r²SCAN single point with Bader charges (6 atoms, 1,280 k-points): 1.9 min on 4 vCPUs (Intel Xeon)."]}}